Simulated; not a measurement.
{"formula": "Na3Ce2YSe6", "space_group": "C2/m", "property": "effective masses", "method": {"name": "r²SCAN+rVV10 without spin–orbit coupling or phonons, as the bare bands' conductivity masses, averaged over each edge's carriers at 300 K", "program": "The DFT code and BoltzTraP2 26.3.1", "known_error": "We have no test on magnets or on bands as narrow as its holes', whose masses depend strongly on the functional, and whose real carriers often hop as small polarons."}, "notes": ["A carrier's mass is the harmonic mean over directions.", "The distance to the next band is the least at one k-point, among the states within 0.1 eV of the edge.", "The moments are held in their order, which a real crystal may have lost at 300 K. Another order, even of nearly the same energy, can halve or double a heavy mass.", "Values are capped at 50 mₑ. A heavier mass is only rough, and the interpolation's noise can make it far too light.", "Coordinates of k are in the reciprocal axes of the conventional cell.", "The remaining notes are on the crystal's structure and ground state.", "r²SCAN leaves the 4f electron of trivalent Ce at the Fermi level, which can make an insulator a metal. A partly filled 4f shell has several states in r²SCAN, and a calculation can end in one that is up to 0.1 eV per atom above the lowest.", "r²SCAN+rVV10 can choose the wrong magnetic order, or give one to a crystal that really has none."], "caution": "Some of these results are doubtful; see the notes after them.", "structure": {"cell": {"a": 7.341, "b": 12.717, "c": 7.278, "beta": 109.67}, "sites": [["Na", "2a", 0, 0, 0], ["Na", "4g", 0, 0.3324, 0], ["Ce", "4h", 0, 0.1666, 0.5], ["Y", "2d", 0, 0.5, 0.5], ["Se", "4i", 0.255, 0, 0.737], ["Se", "8j", 0.2415, 0.3379, 0.7382]], "relaxed_in": "r²SCAN+rVV10", "starting_structure": "a calculated one from the Alexandria database"}, "values": {"electron_mass_mₑ": 2.2, "electron_masses_by_direction_mₑ": {"at 6° from the normal to the ab plane": 2.0, "at 6° from a": 2.3, "along b": 2.3}, "electron_density_of_states_mass_mₑ": 3.0, "effective_density_of_conduction_states_at_300_K_per_cm3": 1.3e+20, "conduction_bottom_at": "zone-boundary point k = (0, 1, 0)", "distance_to_the_next_conduction_band_of_its_spin_eV": 0.02, "hole_mass_mₑ": "over 50", "hole_masses_by_direction_mₑ": {"at 17° from c": "over 50", "along b": "over 50", "at 17° from the normal to the bc plane": "over 50"}, "hole_density_of_states_mass_mₑ": 34, "effective_density_of_valence_states_at_300_K_per_cm3": 5e+21, "valence_top_at": "Γ", "distance_to_the_next_valence_band_of_its_spin_eV": 1.53}, "ground_state": {"method": "r²SCAN+rVV10", "program": "dft", "energy_above_hull_meV_per_atom": 3, "magnetic_order": "antiferromagnetic", "kind_of_order_is_decided_in_this_method": false}, "notes_on_the_results": {"notes": ["The valence band comes within 0.02 eV of its top at the zone-boundary point k = (0, 1, 0) too.", "Holes, whose edge lies at Γ: 720 mₑ at 17° from c, 1300 along b and 1500 at 17° from the normal to the bc plane, with a harmonic mean of 1100. Their band comes within 0.02 eV of that edge at the zone-boundary point k = (0, 1, 0), where the gap counts as direct. Their density-of-states mass, with all bands and valleys, is 34.1 mₑ. At the edge's own wavevector, the next band of its spin lies 1.55 eV lower. Among the states within 0.1 eV of the edge, that vertical distance falls to about 1.53 eV.", "HSE06 puts a band edge in another valley, so the masses may differ from these.", "The gap of these bands, 0.94 eV, is well under HSE06's, 2.86, so their edges may be other states than the real ones, or have other shapes.", "The conduction band may be cerium's 4f, which r²SCAN misplaces.", "The remaining notes are on the crystal's structure and ground state.", "The magnetic order is undecided, since the lowest states are too close to rank with confidence.", "The gap depends on the order: in r²SCAN+rVV10 and on the same k-points, another state, with a net moment of 2.0 μB per formula unit, has a gap that is 0.12 eV narrower.", "Beside the open 4f shell of trivalent Ce, the gap in r²SCAN+rVV10 usually opens at the 4f levels, and one of this size was typically a third of HSE06's in our tests."]}, "run_times": {"this_property": ["r²SCAN+rVV10 single point with band energies, 5 runs (12 atoms, 5×5×5 k-mesh, spin-polarised): from 2.1 min (bands at 63 k-points) to 6.3 min (bands at 320 k-points) on 16 vCPUs (Intel Xeon), summing to 22 min.", "BoltzTraP2, band interpolation and Boltzmann transport (12 atoms, 12 bands, 538 irreducible k-points): 7 s on 4 vCPUs (AMD EPYC).", "Together these used 5.8 vCPU-hours."]}}